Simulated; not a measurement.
{"formula": "CaPd5Au7", "space_group": "Imm2", "property": "plasma frequency and Fermi velocity", "method": {"name": "r²SCAN", "program": "The DFT code and BoltzTraP2 26.3.1", "known_error": "In our tests on 28 metals, its plasma frequencies missed the measured ones by 13% in the median and were mostly too high, most of all in the magnets Fe and FeSn, at 1.7 and 2.6 times the measured."}, "notes": ["BoltzTraP2 interpolated the bands from 991 irreducible k-points. The sums over the Fermi surface are at 300 K, without spin–orbit coupling. The plasma frequency is Drude's, unscreened. All electrons are taken to have one mean free path λ, which isn't calculated. Correlations that make electrons heavier are left out."], "structure": {"cell": {"a": 5.461, "b": 9.243, "c": 9.211}, "sites": [["Ca", "2a", 0, 0, 0], ["Pd", "2b", 0, 0.5, 0.267], ["Pd", "8e", 0.2503, 0.2495, 0.7489], ["Au", "2a", 0, 0, 0.3401], ["Au", "2a", 0, 0, 0.6676], ["Au", "2b", 0, 0.5, 0.7221], ["Au", "4d", 0, 0.2904, 0.4974], ["Au", "4d", 0, 0.3422, 0]], "relaxed_in": "r²SCAN", "starting_structure": "a calculated one from the Alexandria database"}, "values": {"plasma_frequency_eV": 4.42, "rms_fermi_velocity_1e5_m_per_s": 5.76, "resistivity_times_mean_free_path_1e-16_ohm_m2": 15.9, "lowest_plasma_frequency_eV": 4.22, "highest_plasma_frequency_eV": 4.57, "resistivity_times_mean_free_path_along_best_axis_1e-16_ohm_m2": 14.4, "resistivity_times_mean_free_path_along_worst_axis_1e-16_ohm_m2": 19.5}, "ground_state": {"method": "r²SCAN", "program": "dft", "energy_above_hull_meV_per_atom": 44, "magnetic_order": "none"}, "notes_on_the_results": {"notes": ["The plasma frequency is 4.57 eV along b, 4.47 along a and 4.22 along c, with a root mean square of 4.42. On their own k-mesh, these sums have 0.40 states per eV and atom at the Fermi level.", "The resistivity times λ is 14.4 × 10⁻¹⁶ Ω m² along a, 14.6 along b and 19.5 along c, with a harmonic mean of 15.9."]}, "run_times": {"this_property": ["r²SCAN single point with band energies, 8 runs (13 atoms, 180 k-points): from 38 s to 1.9 min (both of those: bands at 320 k-points) on 16 vCPUs, summing to 9.8 min.", "BoltzTraP2, band interpolation and Boltzmann transport, 4 runs (13 atoms, 8 bands): from 8 s (59 irreducible k-points) to 12 s (991 irreducible k-points) on 4 vCPUs (AMD EPYC), summing to 41 s.", "Together these used 2.7 vCPU-hours."]}}